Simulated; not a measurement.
{"formula": "LaBi5O9", "space_group": "Cm", "property": "infrared spectrum", "method": {"name": "r²SCAN, from the harmonic vibrations at Γ and the Born charges", "program": "dft", "known_error": "In our tests of r²SCAN on 200 measured infrared and Raman lines of 41 crystals, half of the frequencies were within 1.6% and nine in ten within 7%, soft ones worst, but no intensity was compared with a measurement."}, "notes": ["By symmetry, the optical modes are 28A′ + 14A″, seen in both Raman and infrared spectra.", "Only a few kinds of bond are examined in naming a mode's motion, so it may also stretch others.", "The lines are at their harmonic, transverse frequencies, and a negative one is imaginary. Stability away from Γ wasn't calculated. Intensities are areas, averaged over directions and for a mole of the formula as it's written. A relative one has the largest as 100. Brackets give the direction of the field that is absorbed. Only the main shares of the kinetic energy are given.", "r²SCAN can greatly overstate the polar distortion of a salt of Pb or Bi, and the frequencies and the static permittivity may then be well off.", "The values leave out spin–orbit coupling.", "The remaining notes are on the crystal's structure and ground state.", "The gap in r²SCAN is typically 20 to 30% too narrow, by our tests."], "caution": "Some of these results are doubtful; see the notes after them.", "structure": {"cell": {"a": 18.819, "b": 3.968, "c": 6.908, "beta": 97.45}, "sites": [["La", "2a", 0, 0, 0], ["Bi", "2a", 0.1577, 0, 0.3979], ["Bi", "2a", 0.3307, 0, 0.0764], ["Bi", "2a", 0.4778, 0, 0.4919], ["Bi", "2a", 0.6626, 0, 0.8857], ["Bi", "2a", 0.8267, 0, 0.6267], ["O", "2a", 0.0484, 0, 0.3526], ["O", "2a", 0.1464, 0, 0.055], ["O", "2a", 0.2764, 0, 0.7711], ["O", "2a", 0.3619, 0, 0.4539], ["O", "2a", 0.4463, 0, 0.1402], ["O", "2a", 0.5516, 0, 0.8506], ["O", "2a", 0.6541, 0, 0.557], ["O", "2a", 0.8605, 0, 0.9573], ["O", "2a", 0.9445, 0, 0.6534]], "relaxed_in": "r²SCAN", "starting_structure": "a calculated one from the Materials Project"}, "values": {"infrared_active_lines": 42, "strongest_line_cm-1": null, "as_calculated_for_the_unstable_structure": {"strongest_line_cm-1": 481, "its_intensity_km_per_mol": 1760, "total_intensity_km_per_mol": 14436, "highest_polar_longitudinal_frequency_cm-1": 643, "lines": [{"frequency_cm-1": -74, "symmetry": "A″ (∥ b)", "relative_intensity": 54, "raman_active": true, "kinetic_energy": "Bi 67%, O 32%"}, {"frequency_cm-1": 42, "symmetry": "A″ (∥ b)", "relative_intensity": 2, "raman_active": true, "kinetic_energy": "Bi 91%"}, {"frequency_cm-1": 47, "symmetry": "A′ (⊥ b)", "relative_intensity": 1, "raman_active": true, "kinetic_energy": "Bi 93%"}, {"frequency_cm-1": 53, "symmetry": "A′ (⊥ b)", "relative_intensity": 5, "raman_active": true, "kinetic_energy": "Bi 78%"}, {"frequency_cm-1": 63, "symmetry": "A″ (∥ b)", "relative_intensity": 2, "raman_active": true, "kinetic_energy": "Bi 94%"}, {"frequency_cm-1": 67, "symmetry": "A″ (∥ b)", "relative_intensity": 4, "raman_active": true, "kinetic_energy": "Bi 82%"}, {"frequency_cm-1": 79, "symmetry": "A′ (⊥ b)", "relative_intensity": 4, "raman_active": true, "kinetic_energy": "Bi 88%"}, {"frequency_cm-1": 84, "symmetry": "A′ (⊥ b)", "relative_intensity": 17, "raman_active": true, "kinetic_energy": "Bi 80%, O 16%"}, {"frequency_cm-1": 86, "symmetry": "A′ (⊥ b)", "relative_intensity": 7, "raman_active": true, "kinetic_energy": "Bi 77%"}, {"frequency_cm-1": 98, "symmetry": "A″ (∥ b)", "relative_intensity": 9, "raman_active": true, "kinetic_energy": "La 56%, Bi 35%"}, {"frequency_cm-1": 107, "symmetry": "A′ (⊥ b)", "relative_intensity": 1, "raman_active": true, "kinetic_energy": "Bi 74%, La 21%"}, {"frequency_cm-1": 113, "symmetry": "A″ (∥ b)", "relative_intensity": 69, "raman_active": true, "kinetic_energy": "O 61%, Bi 25%"}, {"frequency_cm-1": 117, "symmetry": "A′ (⊥ b)", "relative_intensity": 20, "raman_active": true, "kinetic_energy": "Bi 37%, O 36%, La 27%"}, {"frequency_cm-1": 131, "symmetry": "A′ (⊥ b)", "relative_intensity": 5, "raman_active": true, "kinetic_energy": "Bi 75%"}, {"frequency_cm-1": 152, "symmetry": "A′ (⊥ b)", "relative_intensity": 43, "raman_active": true, "kinetic_energy": "Bi 54%, O 37%"}, {"frequency_cm-1": 160, "symmetry": "A″ (∥ b)", "relative_intensity": 0, "raman_active": true, "kinetic_energy": "O 85%", "motion": "stretches Bi–O"}, {"frequency_cm-1": 163, "symmetry": "A′ (⊥ b)", "relative_intensity": 2, "raman_active": true, "kinetic_energy": "Bi 66%, O 23%"}, {"frequency_cm-1": 170, "symmetry": "A′ (⊥ b)", "relative_intensity": 28, "raman_active": true, "kinetic_energy": "O 38%, La 32%, Bi 30%"}, {"frequency_cm-1": 194, "symmetry": "A′ (⊥ b)", "relative_intensity": 6, "raman_active": true, "kinetic_energy": "O 64%, La 20%, Bi 16%"}, {"frequency_cm-1": 209, "symmetry": "A″ (∥ b)", "relative_intensity": 0, "raman_active": true, "kinetic_energy": "O 94%", "motion": "stretches Bi–O"}, {"frequency_cm-1": 226, "symmetry": "A′ (⊥ b)", "relative_intensity": 86, "raman_active": true, "kinetic_energy": "O 75%, Bi 20%"}, {"frequency_cm-1": 236, "symmetry": "A″ (∥ b)", "relative_intensity": 65, "raman_active": true, "kinetic_energy": "O 94%"}, {"frequency_cm-1": 246, "symmetry": "A′ (⊥ b)", "relative_intensity": 66, "raman_active": true, "kinetic_energy": "O 86%"}, {"frequency_cm-1": 270, "symmetry": "A′ (⊥ b)", "relative_intensity": 0, "raman_active": true, "kinetic_energy": "O 91%"}, {"frequency_cm-1": 284, "symmetry": "A′ (⊥ b)", "relative_intensity": 19, "raman_active": true, "kinetic_energy": "O 93%", "motion": "stretches Bi–O"}, {"frequency_cm-1": 303, "symmetry": "A′ (⊥ b)", "relative_intensity": 11, "raman_active": true, "kinetic_energy": "O 93%"}, {"frequency_cm-1": 315, "symmetry": "A″ (∥ b)", "relative_intensity": 40, "raman_active": true, "kinetic_energy": "O 96%"}, {"frequency_cm-1": 318, "symmetry": "A′ (⊥ b)", "relative_intensity": 13, "raman_active": true, "kinetic_energy": "O 97%", "motion": "stretches Bi–O"}, {"frequency_cm-1": 331, "symmetry": "A″ (∥ b)", "relative_intensity": 13, "raman_active": true, "kinetic_energy": "O 96%", "motion": "stretches Bi–O"}, {"frequency_cm-1": 344, "symmetry": "A′ (⊥ b)", "relative_intensity": 18, "raman_active": true, "kinetic_energy": "O 98%", "motion": "stretches Bi–O"}, {"frequency_cm-1": 354, "symmetry": "A″ (∥ b)", "relative_intensity": 23, "raman_active": true, "kinetic_energy": "O 99%", "motion": "stretches Bi–O"}, {"frequency_cm-1": 363, "symmetry": "A″ (∥ b)", "relative_intensity": 0, "raman_active": true, "kinetic_energy": "O 100%"}, {"frequency_cm-1": 392, "symmetry": "A′ (⊥ b)", "relative_intensity": 8, "raman_active": true, "kinetic_energy": "O 97%", "motion": "stretches Bi–O"}, {"frequency_cm-1": 408, "symmetry": "A′ (⊥ b)", "relative_intensity": 1, "raman_active": true, "kinetic_energy": "O 98%", "motion": "stretches Bi–O"}, {"frequency_cm-1": 419, "symmetry": "A′ (⊥ b)", "relative_intensity": 0, "raman_active": true, "kinetic_energy": "O 99%", "motion": "stretches Bi–O"}, {"frequency_cm-1": 423, "symmetry": "A′ (⊥ b)", "relative_intensity": 4, "raman_active": true, "kinetic_energy": "O 99%", "motion": "stretches Bi–O"}, {"frequency_cm-1": 442, "symmetry": "A″ (∥ b)", "relative_intensity": 10, "raman_active": true, "kinetic_energy": "O 99%", "motion": "stretches Bi–O"}, {"frequency_cm-1": 459, "symmetry": "A′ (⊥ b)", "relative_intensity": 41, "raman_active": true, "kinetic_energy": "O 98%", "motion": "stretches Bi–O"}, {"frequency_cm-1": 481, "symmetry": "A′ (⊥ b)", "relative_intensity": 100, "raman_active": true, "kinetic_energy": "O 96%", "motion": "stretches Bi–O"}, {"frequency_cm-1": 508, "symmetry": "A′ (⊥ b)", "relative_intensity": 4, "raman_active": true, "kinetic_energy": "O 97%", "motion": "stretches Bi–O"}, {"frequency_cm-1": 560, "symmetry": "A′ (⊥ b)", "relative_intensity": 0, "raman_active": true, "kinetic_energy": "O 96%", "motion": "stretches Bi–O"}, {"frequency_cm-1": 620, "symmetry": "A′ (⊥ b)", "relative_intensity": 15, "raman_active": true, "kinetic_energy": "O 95%", "motion": "stretches Bi–O"}]}}, "ground_state": {"method": "r²SCAN", "program": "dft", "energy_above_hull_meV_per_atom": 77, "magnetic_order": "none"}, "notes_on_the_results": {"notes": ["The second strongest line, at 226 cm⁻¹, is 86% as strong as the strongest, so a small error could make them change places. No line or strength counts as a value, since the structure is unstable.", "The Born charges, as means over directions and each element's atoms, are 4.24 for La, 4.05 for Bi and −2.72 for O. A line's dipole needn't follow from the mean Born charges, since their principal values run from 2.35 to 5.53 for Bi and from −3.67 to −1.69 for O.", "An imaginary frequency means that in r²SCAN the crystal would distort along that vibration. Moving the atoms along the vibration at 74i cm⁻¹ would lower the space group to P1.", "The remaining notes are on the crystal's structure and ground state.", "The crystal's relaxation moved far from the starting structure."]}, "run_times": {"this_property": ["r²SCAN DFPT Γ-point phonons, permittivity and Born charges with their ground state (15 atoms, 60 k-points, further k-points of its own for the field's response): 1.8 min on 16 vCPUs (AMD EPYC)."]}}